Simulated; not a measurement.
{"formula": "CaCuHg2F8", "space_group": "P-1", "property": "refractive index and optical absorption", "method": {"name": "r²SCAN by independent particles, moved to HSE06's gap, without excitons, local fields, phonons or spin–orbit coupling", "program": "dft", "known_error": "We have no test on magnets, and in our tests on 54 other crystals with direct gaps over 1.2 eV, it missed the refractive index measured below the gap by 3% on average."}, "notes": ["The onsets share the error of HSE06's gap. In our tests on 44 magnetic insulators of 3d metals, HSE06 missed the measured gap, mostly an edge of absorption, by 0.7 eV on average, and was usually too wide.", "The remaining notes are on the crystal's structure and ground state.", "r²SCAN can choose the wrong magnetic order, or give one to a crystal that really has none."], "caution": "Some of these results are doubtful; see the notes after them.", "values": {"refractive_index_at_long_wavelengths": 1.62, "electronic_permittivity": 2.62, "refractive_index_at_589_nm": 1.63, "refractive_index_at_589_nm_by_polarisation": {"at 40° from b": 1.61, "at 36° from c": 1.64, "at 44° from a": 1.66}, "birefringence_at_long_wavelengths": 0.047, "birefringence_at_589_nm": 0.052, "abbe_number": 50, "onset_of_direct_absorption_at_1_per_μm_eV": 4.51, "onset_above_band_gap_eV": 0.48, "onset_of_direct_absorption_at_10_per_μm_eV": 6.23, "direct_absorption_at_589_nm_per_μm": 0, "efficiency_of_an_ideal_solar_cell_0.5_μm_thick_by_direct_absorption_percent": 0.0}, "structure": {"cell": {"a": 3.891, "b": 5.453, "c": 7.749, "alpha": 84.19, "beta": 89.03, "gamma": 85.85}, "sites": [["Ca", "1a", 0, 0, 0], ["Cu", "1b", 0, 0, 0.5], ["Hg", "2i", 0.4902, 0.4712, 0.256], ["F", "2i", 0.0322, 0.3162, 0.7743], ["F", "2i", 0.0448, 0.1634, 0.2755], ["F", "2i", 0.3988, 0.771, 0.4789], ["F", "2i", 0.4974, 0.7599, 0.9799]], "relaxed_in": "r²SCAN", "starting_structure": "a calculated one from the Alexandria database"}, "ground_state": {"method": "r²SCAN", "program": "dft", "energy_above_hull_meV_per_atom": 37, "magnetic_order": "ferromagnetic", "kind_of_order_is_decided_in_this_method": false}, "notes_on_the_results": {"notes": ["Every transition is moved up by 2.29 eV, which makes the least direct gap 4.20 eV, as in HSE06. The band gap in HSE06 is 4.03 eV, and without a phonon or the flip of a spin nothing is absorbed between the two.", "The transition across r²SCAN's least direct gap, at Γ, is forbidden or nearly so: its Kane energy 2|p|²/m is under 0.01 eV. The first transition at that point whose mean Kane energy is 1 eV or more lies 1.99 eV higher.", "Direct absorption that is under 1 per μm, but can still matter in a thick piece, begins at the least direct gap of 4.20 eV.", "Some polarisation reaches 1 per μm at 4.39 eV, but from 4.70 to 4.90 eV none does, and only at 5.46 eV do they all. The first polarisation lies at 14° from a and the last along c, 85° apart. In between, the strongest absorption falls back to 0.20 per μm, at 4.74 eV.", "Up to 11 eV, the mean ε₂, smoothed by 0.1 eV, has peaks of 1.9 at 8.0 eV and 1.2 at 9.5 eV.", "The shift exceeds the gap that it corrects, so the strength of the absorption near the edge is uncertain. Where that absorption is strong, the index is uncertain too, even at long wavelengths. In a magnet one shift for all transitions is crude, and those within an ion's own shell, which colour many such crystals, are missing. If p, d or f levels of Hg form a band edge, spin–orbit coupling mixes them, which can brighten a weak or forbidden transition, though not one that parity forbids, and can shrink the spread between polarisations.", "A weaker band lies below the main absorption, and the onset at 1 per μm may be either's.", "The remaining notes are on the crystal's structure and ground state.", "The magnetic order is undecided, since the lowest states are too close to rank with confidence.", "The gap depends on the order: in r²SCAN and on the same k-points, another state, with opposed spins and no net moment, has a gap that is 0.06 eV wider.", "Without a U, the gap in r²SCAN of a compound with moments on an open d shell can be several times too narrow."]}, "run_times": {"this_property": ["HSE06 single point with band energies (12 atoms, 48 k-points, bands at 6 k-points, spin-polarised): 62 s on 16 vCPUs (Intel Xeon).", "r²SCAN single point with independent-particle optics (12 atoms, 240 k-points, 120-point k-mesh for the optics, 104 bands, k·p interpolation between the k-points, spin-polarised): 97 s on 16 vCPUs (Intel Xeon).", "r²SCAN single point with independent-particle optics (12 atoms, 240 k-points, 1 k-point for the optics, 23 empty bands, spin-polarised): 1.7 min on 16 vCPUs (Intel Xeon).", "Together these used 70 vCPU-minutes."]}}